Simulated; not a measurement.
{"formula": "Ba5Si2Te", "space_group": "I4/mcm", "property": "electric field gradients and quadrupole couplings", "method": {"name": "r²SCAN", "program": "dft", "known_error": "In our tests on 74 crystals, none a known magnet or with a U, 83 quadrupole couplings lay typically 10% from the measured ones, but small ones can be far off, and in four salts with nearly degenerate d orbitals Fe's Mössbauer splittings were mostly 1.6 to 3 times too large."}, "notes": ["The gradients are for atoms at rest. Vzz is the tensor's principal value of largest size. A coupling is the size of eQVzz/h, for the isotope's tabulated quadrupole moment Q (Stone, IAEA, INDC(NDS)-0833, 2021). A site's number counts its element's sites in the structure's order.", "Spin–orbit coupling is left out, which can move the gradients at and beside Te. In our tests it moved some heavy elements' by next to nothing, and Bi's in Bi₂Se₃ by over half.", "The gradients are those of the magnetic state, whose order, uneven filling of the orbitals or slight distortion can give a site a gradient or an asymmetry that the structure's symmetry forbids. Where it makes a site's atoms differ, the largest is given. An NQR line leaves out the hyperfine field of that order, which would split it."], "caution": "Some of these results are doubtful; see the notes after them.", "structure": {"cell": {"a": 8.776, "c": 16.099}, "sites": [["Ba", "4c", 0, 0, 0], ["Ba", "16l", 0.1707, 0.6707, 0.1399], ["Si", "8h", 0.3956, 0.8956, 0], ["Te", "4a", 0, 0, 0.25]], "relaxed_in": "r²SCAN", "starting_structure": "a calculated one from the Alexandria database"}, "values": {"sites": {"Ba1": {"Vzz_1e21_V_per_m2": 18.8, "asymmetry": 0.0, "Vzz_axis": "along c", "isotope": "137Ba", "quadrupole_coupling_size_MHz": 107, "highest_NQR_line_MHz": 53.6}, "Ba2": {"Vzz_1e21_V_per_m2": -5.5, "asymmetry": 0.18, "Vzz_axis": "at 38° to its shortest bond (to Si)", "isotope": "137Ba", "quadrupole_coupling_size_MHz": 31.4, "highest_NQR_line_MHz": 15.8}, "Si": {"Vzz_1e21_V_per_m2": 3.8, "asymmetry": 0.33}, "Te": {"Vzz_1e21_V_per_m2": 8.9, "asymmetry": 0.0}}}, "ground_state": {"method": "r²SCAN", "program": "dft", "energy_above_hull_meV_per_atom": 78, "magnetic_order": "ferromagnetic"}, "notes_on_the_results": {"notes": ["At Si and Te, a coarser mesh of k-points may change the gradient by up to a quarter, or by 0.04 × 10²¹ V/m² where it is small.", "The remaining notes are on the crystal's structure and ground state.", "DFT often gives a metal weak moments that the real one lacks, so this one's may not be real."]}, "run_times": {"this_property": ["r²SCAN single point with electric field gradients, 2 runs (16 atoms, spin-polarised): 69 s (147 k-points) and 5.6 min (300 k-points) on 16 vCPUs (Intel Xeon)."]}}